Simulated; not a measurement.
{"formula": "Rb4PdSi2O7", "space_group": "P-1", "property": "refractive index and optical absorption", "method": {"name": "r²SCAN by independent particles, moved to HSE06's gap, without excitons, local fields, phonons or spin–orbit coupling", "program": "dft", "known_error": "In our tests on 54 crystals with direct gaps over 1.2 eV, it missed the refractive index measured below the gap by 3% on average, while Abbe numbers were about a quarter too high, and absorption near the edge was often only half the measured."}, "notes": ["If this gap lies between the filled and the empty d levels of Pd, excitations within that shell can absorb light far below it.", "The onsets share the error of HSE06's gap. We have no test on such crystals, and in our tests on nine compounds of Pd, Pt or Ir without moments, none an oxide, fluoride or chloride, HSE06 missed the measured gap by 0.3 eV on average, either way.", "Coordinates of k are in the reciprocal axes of the conventional cell.", "The remaining notes are on the crystal's structure and ground state.", "In our tests on compounds of Rh, Ir, Pd, Pt or Au with oxygen or a halogen, the gap in r²SCAN was typically 30 to 50% narrower than HSE06's, which may itself be too wide."], "caution": "Some of these results are doubtful; see the notes after them.", "values": {"refractive_index_at_long_wavelengths": 1.64, "electronic_permittivity": 2.68, "refractive_index_at_589_nm": 1.66, "refractive_index_at_589_nm_by_polarisation": {"at 37° from b": 1.6, "at 27° from a": 1.62, "at 49° from c": 1.75}, "birefringence_at_long_wavelengths": 0.132, "birefringence_at_589_nm": 0.152, "abbe_number": 38, "onset_of_direct_absorption_at_1_per_μm_eV": 5.09, "onset_above_band_gap_eV": 1.08, "onset_of_direct_absorption_at_10_per_μm_eV": 5.28, "direct_absorption_at_589_nm_per_μm": 0, "efficiency_of_an_ideal_solar_cell_0.5_μm_thick_by_direct_absorption_percent": 0.0}, "structure": {"cell": {"a": 6.245, "b": 7.184, "c": 7.205, "alpha": 114.52, "beta": 107.76, "gamma": 99.19}, "sites": [["Rb", "2i", 0.1763, 0.783, 0.4162], ["Rb", "2i", 0.439, 0.7255, 0.957], ["Pd", "1a", 0, 0, 0], ["Si", "2i", 0.2884, 0.2808, 0.4275], ["O", "1h", 0.5, 0.5, 0.5], ["O", "2i", 0.0292, 0.2755, 0.2715], ["O", "2i", 0.3026, 0.2688, 0.6463], ["O", "2i", 0.3256, 0.0711, 0.2416]], "relaxed_in": "r²SCAN", "starting_structure": "a calculated one from the Open Quantum Materials Database"}, "ground_state": {"method": "r²SCAN", "program": "dft", "energy_above_hull_meV_per_atom": 0, "magnetic_order": "none"}, "notes_on_the_results": {"notes": ["Every transition is moved up by 1.61 eV, which makes the least direct gap 4.14 eV, as in HSE06. The band gap in HSE06 is 4.01 eV, and without phonons nothing is absorbed between the two.", "The transition across r²SCAN's least direct gap, at the zone-boundary point k = (0, 0.5, −0.5), is forbidden or nearly so: its Kane energy 2|p|²/m is under 0.01 eV. The first transition at that point whose mean Kane energy is 1 eV or more lies 1.62 eV higher.", "Direct absorption that is under 1 per μm, but can still matter in a thick piece, begins at the least direct gap of 4.14 eV.", "Some polarisation reaches 1 per μm at 4.29 eV, but from 4.50 to 4.83 eV none does, and only at 5.94 eV do they all. The first polarisation lies at 49° from b and the last at 37° from c, 61° apart. In between, the strongest absorption falls back to 0.00 per μm, at 4.65 eV.", "Up to 11 eV, the mean ε₂, smoothed by 0.1 eV, has peaks of 1.5 at 5.4 eV, 2.8 at 6.0 eV, 2.0 at 7.6 eV and 1.1 at 8.5 eV.", "A weaker band lies below the main absorption, and the onset at 1 per μm may be either's."]}, "run_times": {"this_property": ["HSE06 single point with band energies (14 atoms, 45 k-points, bands at 7 k-points): 24 s on 16 vCPUs (Intel Xeon).", "r²SCAN single point with independent-particle optics (14 atoms, 80 k-points, 109 bands, k·p interpolation between the k-points): 97 s on 4 vCPUs (Intel Xeon).", "r²SCAN single point with independent-particle optics (14 atoms, 80 k-points, 1 k-point for the optics, 31 empty bands): 46 s on 4 vCPUs (Intel Xeon).", "Together these used 16 vCPU-minutes."]}}